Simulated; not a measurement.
{"formula": "NaAg2EuF8", "space_group": "I422", "property": "refractive index and optical absorption", "method": {"name": "r²SCAN by independent particles, moved to HSE06's gap, without excitons, local fields, phonons or spin–orbit coupling", "program": "dft", "known_error": "We have no test on magnets, and in our tests on 54 other crystals with direct gaps over 1.2 eV, it missed the refractive index measured below the gap by 3% on average."}, "notes": ["Spin–orbit coupling, which is left out, splits a partly filled f shell, and may change the gap and this spectrum markedly.", "The onsets share the error of HSE06's gap. We have no test on trivalent europium, whose empty 4f level may set the gap, and in our tests on three chalcogenides of divalent europium, whose gaps start from 4f levels, HSE06 was 1 to 1.5 eV narrower than the measured gap.", "Coordinates of k are in the reciprocal axes of the conventional cell.", "The remaining notes are on the crystal's structure and ground state.", "r²SCAN puts Eu's filled 4f levels too high, which narrows the gap of a compound of divalent Eu or closes it, and its volume can be 5% too small. It also binds trivalent Eu too weakly, by about 0.6 eV for each Eu atom beyond its usual error, in our test against measurement.", "Beside the open 4f shell of trivalent Ce, Eu or Yb, the gap in r²SCAN usually opens at the 4f levels, and was 4 to 8 times too narrow in our tests on five oxides.", "r²SCAN can choose the wrong magnetic order, or give one to a crystal that really has none."], "caution": "Some of these results are doubtful; see the notes after them.", "values": {"refractive_index_at_long_wavelengths": 1.64, "electronic_permittivity": 2.7, "refractive_index_at_589_nm": 1.68, "refractive_index_at_589_nm_by_polarisation": {"across c": 1.65, "along c": 1.75}, "birefringence_at_long_wavelengths": 0.084, "birefringence_at_589_nm": 0.101, "abbe_number": 17, "onset_of_direct_absorption_at_1_per_μm_eV": 3.47, "onset_above_band_gap_eV": 0.65, "onset_of_direct_absorption_at_10_per_μm_eV": 3.48, "direct_absorption_at_589_nm_per_μm": 0, "efficiency_of_an_ideal_solar_cell_0.5_μm_thick_by_direct_absorption_percent": 1.1}, "structure": {"cell": {"a": 5.511, "c": 10.918}, "sites": [["Na", "2a", 0, 0, 0], ["Ag", "4d", 0, 0.5, 0.25], ["Eu", "2b", 0, 0, 0.5], ["F", "16k", 0.1886, 0.2977, 0.6182]], "relaxed_in": "r²SCAN", "starting_structure": "a calculated one, made by putting other elements into a structure from the Materials Project or the Crystallography Open Database and relaxing it with the learned potential PET-OMat"}, "ground_state": {"method": "r²SCAN", "program": "dft", "energy_above_hull_meV_per_atom": 0, "magnetic_order": "ferromagnetic", "kind_of_order_is_decided_in_this_method": false}, "notes_on_the_results": {"notes": ["Every transition is moved up by 2.68 eV, which makes the least direct gap 3.47 eV, as in HSE06. The band gap in HSE06 is 2.82 eV, and without a phonon or the flip of a spin nothing is absorbed between the two.", "The transition across r²SCAN's least direct gap, at a point near k = (0, 0, 0.76), is weak: its Kane energy 2|p|²/m is 0.04 eV, as a mean over polarisations (0.06 across c and 0.00 along c). No transition at that point up to 3.0 eV higher has a mean Kane energy of 1 eV. But absorption is strong just above that gap, so the transition across the least direct gap doesn't describe the edge.", "Up to 10 eV, the mean ε₂, smoothed by 0.1 eV, has peaks of 2.0 at 3.6 eV, 0.35 at 4.6 eV, 0.83 at 5.3 eV and 2.8 at 6.8 eV.", "Sunlight (AM1.5G) offers 3.0 mA/cm² above the band gap of 2.82 eV, of which a film 500 nm thick on a mirror, with no reflection at its front, absorbs 0.5 by direct transitions. With only the radiative loss of a perfect absorber with that gap, a film's efficiency would be 1.1%. That is as uncertain as the absorption near the edge.", "The shift exceeds the gap that it corrects, so the strength of the absorption near the edge is uncertain. Where that absorption is strong, the index is uncertain too, even at long wavelengths. In a magnet one shift for all transitions is crude, and those within an ion's own shell, which colour many such crystals, are missing. r²SCAN misplaces the f levels of Eu, so the transitions from or to them are unreliable.", "The remaining notes are on the crystal's structure and ground state.", "Its Eu has a moment of about 6 μB, which marks it as trivalent, or nearly so. The real trivalent ion has no moment in its ground state, since its orbital moment, which is left out here, cancels its spin. r²SCAN also puts its one empty majority-spin 4f level at or just above the Fermi level, which closes any real gap or makes it far too narrow.", "The magnetic order is undecided, since the lowest states are too close to rank with confidence."]}, "run_times": {"this_property": ["HSE06 single point with band energies (12 atoms, 75 k-points, bands at 8 k-points, spin-polarised): 47 s on 16 vCPUs (AMD EPYC).", "r²SCAN single point with independent-particle optics (12 atoms, 8×8×8 k-mesh, 113 bands, k·p interpolation between the k-points, spin-polarised): 72 s on 16 vCPUs (Intel Xeon).", "r²SCAN single point with independent-particle optics (12 atoms, 8×8×8 k-mesh, 1 k-point for the optics, 28 empty bands, spin-polarised): 57 s on 16 vCPUs (Intel Xeon).", "Together these used 47 vCPU-minutes."]}}